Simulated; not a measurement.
{"formula": "C15H12Cl2N2O3", "space_group": "Cc", "property": "effective masses", "method": {"name": "r²SCAN+rVV10 without spin–orbit coupling or phonons, as the bare bands' conductivity masses, averaged over each edge's carriers at 300 K", "program": "The DFT code and BoltzTraP2 26.3.1"}, "notes": ["A carrier's mass is the harmonic mean over directions.", "The distance to the next band is the least at one k-point, among the states within 0.1 eV of the edge.", "A density-of-states mass gives the effective density of states at 300 K, and can lie under the conductivity mass where a band isn't parabolic.", "Coordinates of k are in the reciprocal axes of the conventional cell.", "The remaining notes are on the crystal's structure and ground state.", "In a crystal of molecules, the gap in r²SCAN+rVV10 was typically 35 to 45% narrower than by G₀W₀ in our tests."], "caution": "Some of these results are doubtful; see the notes after them.", "values": {"electron_mass_mₑ": 2.1, "electron_masses_by_direction_mₑ": {"along b": 1.0, "at 2° from the normal to the bc plane": 2.6, "at 2° from c": 49}, "electron_density_of_states_mass_mₑ": 3.7, "effective_density_of_conduction_states_at_300_K_per_cm3": 1.8e+20, "conduction_bottom_at": "zone-boundary point k = (0, 1, 0)", "distance_to_the_next_conduction_band_eV": 0.0, "hole_mass_mₑ": 17, "hole_masses_by_direction_mₑ": {"along b": 9.3, "at 11° from [101]": 24, "at 9° from [10−1]": 43}, "hole_density_of_states_mass_mₑ": 15, "effective_density_of_valence_states_at_300_K_per_cm3": 1.4e+21, "valence_top_at": "zone-boundary point k = (0.5, 0.5, 0)", "distance_to_the_next_valence_band_eV": 0.0}, "structure": {"cell": {"a": 10.325, "b": 12.654, "c": 10.682, "beta": 95.04}, "sites": [["C", "4a", 0, 0.0188, 0], ["C", "4a", 0.0087, 0.1034, 0.0829], ["C", "4a", 0.0272, 0.276, 0.2469], ["C", "4a", 0.1482, 0.3612, 0.7936], ["C", "4a", 0.1585, 0.2713, 0.7212], ["C", "4a", 0.1912, 0.3575, 0.9208], ["C", "4a", 0.2117, 0.1773, 0.7721], ["C", "4a", 0.2451, 0.2667, 0.9749], ["C", "4a", 0.2553, 0.1758, 0.9016], ["C", "4a", 0.3049, 0.0795, 0.9609], ["C", "4a", 0.3581, 0.1812, 0.3642], ["C", "4a", 0.3989, 0.3697, 0.339], ["C", "4a", 0.4047, 0.2828, 0.4203], ["C", "4a", 0.444, 0.4682, 0.3779], ["C", "4a", 0.4593, 0.298, 0.545], ["H", "4a", 0.0217, 0.3538, 0.2897], ["H", "4a", 0.0388, 0.057, 0.5321], ["H", "4a", 0.0573, 0.0929, 0.1758], ["H", "4a", 0.1285, 0.2527, 0.2431], ["H", "4a", 0.1044, 0.4321, 0.7521], ["H", "4a", 0.2552, 0.0333, 0.7557], ["H", "4a", 0.2773, 0.2629, 0.074], ["H", "4a", 0.3322, 0.0799, 0.062], ["H", "4a", 0.3579, 0.3574, 0.2433], ["H", "4a", 0.3734, 0.104, 0.5369], ["H", "4a", 0.4347, 0.4659, 0.8133], ["H", "4a", 0.4763, 0.2814, 0.8014], ["O", "4a", 0.2189, 0.0925, 0.6986], ["O", "4a", 0.3262, 0.1719, 0.2507], ["O", "4a", 0.4637, 0.2135, 0.6232], ["N", "4a", 0.3111, 0.0037, 0.3917], ["N", "4a", 0.3514, 0.0961, 0.4426], ["Cl", "4a", 0.0985, 0.2722, 0.5649], ["Cl", "4a", 0.1703, 0.4686, 0.0124]], "relaxed_in": "r²SCAN+rVV10", "starting_structure": "a measured one from the Crystallography Open Database"}, "ground_state": {"method": "r²SCAN+rVV10", "program": "dft", "energy_above_hull_meV_per_atom": 321, "magnetic_order": "none"}, "notes_on_the_results": {"notes": ["The valence band comes within 0.02 eV of its top at the zone-boundary point k = (0, 1, 0) too.", "The remaining notes are on the crystal's structure and ground state.", "Its volume ends 7% smaller than in the measured structure from which it began. The calculation leaves out thermal and zero-point expansion."], "on_the_method": {"known_error": "We have no test on crystals of molecules or on bands as narrow as its holes', whose masses depend strongly on the functional, and whose real carriers often hop as small polarons."}}, "run_times": {"this_property": ["r²SCAN+rVV10 single point with band energies, 7 runs (68 atoms, 18 k-points): from 9 s (bands at 1 k-point) to 1.9 min (bands at 320 k-points) on 16 vCPUs (AMD EPYC), summing to 6.5 min.", "BoltzTraP2, band interpolation and Boltzmann transport (68 atoms, 6 bands, 479 irreducible k-points): 13 s on 4 vCPUs (Intel Xeon).", "Together these used 1.8 vCPU-hours."]}}